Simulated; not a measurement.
{"series": "recombinative desorption, as the face changes (reaction: H* + H* → H₂(g); crystal: GaN; cover of the other sites: none; at two bonded surface atoms (Ga–H and N–H))", "what_changes": "the face", "about": "These values are gathered from the members' own records, and the series may have further members that aren't given here. A pair of members is compared in the methods that have both. The methods disagree on it if two put it in opposite orders, each by more than any stated margin, and it's otherwise too close to tell if one is within that margin. Signs are counted likewise. A percentage is null where the mean size is within the margin. Agreement between methods doesn't show that they're right.", "quantities": [{"quantity": "the barrier from the lowest earlier minimum on the surface to the saddle, in eV", "methods_and_checks": ["Plane-wave PAW DFT on slabs in the DFT code, with no zero-point terms. A learned potential proposed the structures, r²SCAN+rVV10 converged them, and any other method is a single point on those. This sort of step missed our check against measurements. Against 6 measured barriers to the desorption of H₂ from Si, Ge and diamond, and of HCl and HBr from Ge, with zero-point terms added and the lowest of our mechanisms for each, r²SCAN+rVV10 was off by 0.33 eV on average (15% of their mean size), and too high in 4. On the same structures the error was 0.34 eV (15%) in HSE06-D3(BJ), 0.43 eV (19%) in rev-vdW-DF2, 0.49 eV (21%) in RPBE. Of 8 differences over 0.3 eV between those cases, r²SCAN+rVV10 had the right sign in 8, and was off by 0.63 eV (39%) on average. Most of the references rest on desorption peaks with an assumed prefactor, and are uncertain by about 15%. The largest misses, on diamond, are each for one mechanism. RPBE has no dispersion term, so can put a state that dispersion binds, as it does a large adsorbed molecule, far too high. The methods' agreement is therefore also counted without it."], "members": [{"member": "(10-10)", "r²SCAN+rVV10": 2.47, "HSE06-D3(BJ)": 2.53, "rev-vdW-DF2": 2.39, "RPBE": 2.4, "ωB97M-V": 2.68}, {"member": "(11-20)", "r²SCAN+rVV10": 2.09, "HSE06-D3(BJ)": 2.14, "rev-vdW-DF2": 2.04, "RPBE": 2.04, "ωB97M-V": 2.3}], "agreement": {"margin": 0.03, "all methods but RPBE": {"on_each_member's_sign": {"agree": 2, "disagree": 0}, "on_each_pair's_order": {"agree": 1, "disagree": 0}}, "all methods": {"on_each_member's_sign": {"agree": 2, "disagree": 0}, "on_each_pair's_order": {"agree": 1, "disagree": 0}}, "HSE06-D3(BJ) against r²SCAN+rVV10": {"on_each_member's_sign": {"agree": 2, "disagree": 0}, "on_each_pair's_order": {"agree": 1, "disagree": 0}, "mean_difference": 0.055, "mean_absolute_difference_as_percent_of_the_mean_size": 2.4, "mean_absolute_difference_in_changes_between_members_as_percent_of_their_mean_size": 2.6}, "rev-vdW-DF2 against r²SCAN+rVV10": {"on_each_member's_sign": {"agree": 2, "disagree": 0}, "on_each_pair's_order": {"agree": 1, "disagree": 0}, "mean_difference": -0.065, "mean_absolute_difference_as_percent_of_the_mean_size": 2.9, "mean_absolute_difference_in_changes_between_members_as_percent_of_their_mean_size": 7.9}, "ωB97M-V against r²SCAN+rVV10": {"on_each_member's_sign": {"agree": 2, "disagree": 0}, "on_each_pair's_order": {"agree": 1, "disagree": 0}, "mean_difference": 0.21, "mean_absolute_difference_as_percent_of_the_mean_size": 9.2, "mean_absolute_difference_in_changes_between_members_as_percent_of_their_mean_size": 0.0}, "RPBE against r²SCAN+rVV10": {"on_each_member's_sign": {"agree": 2, "disagree": 0}, "on_each_pair's_order": {"agree": 1, "disagree": 0}, "mean_difference": -0.06, "mean_absolute_difference_as_percent_of_the_mean_size": 2.6, "mean_absolute_difference_in_changes_between_members_as_percent_of_their_mean_size": 5.3}}}, {"quantity": "the largest rise on the whole way from the reactants to the products, any desorption included, in eV", "methods_and_checks": ["Plane-wave PAW DFT on slabs in the DFT code, with no zero-point terms. A learned potential proposed the structures, r²SCAN+rVV10 converged them, and any other method is a single point on those. This sort of step missed our check against measurements. Against 6 measured barriers to the desorption of H₂ from Si, Ge and diamond, and of HCl and HBr from Ge, with zero-point terms added and the lowest of our mechanisms for each, r²SCAN+rVV10 was off by 0.33 eV on average (15% of their mean size), and too high in 4. On the same structures the error was 0.34 eV (15%) in HSE06-D3(BJ), 0.43 eV (19%) in rev-vdW-DF2, 0.49 eV (21%) in RPBE. Of 8 differences over 0.3 eV between those cases, r²SCAN+rVV10 had the right sign in 8, and was off by 0.63 eV (39%) on average. Most of the references rest on desorption peaks with an assumed prefactor, and are uncertain by about 15%. The largest misses, on diamond, are each for one mechanism. RPBE has no dispersion term, so can put a state that dispersion binds, as it does a large adsorbed molecule, far too high. The methods' agreement is therefore also counted without it."], "members": [{"member": "(10-10)", "r²SCAN+rVV10": 2.47, "HSE06-D3(BJ)": 2.53, "rev-vdW-DF2": 2.39, "RPBE": 2.4, "ωB97M-V": 2.68}, {"member": "(11-20)", "r²SCAN+rVV10": 2.09, "HSE06-D3(BJ)": 2.14, "rev-vdW-DF2": 2.04, "RPBE": 2.04, "ωB97M-V": 2.3}], "agreement": {"margin": 0.03, "all methods but RPBE": {"on_each_member's_sign": {"agree": 2, "disagree": 0}, "on_each_pair's_order": {"agree": 1, "disagree": 0}}, "all methods": {"on_each_member's_sign": {"agree": 2, "disagree": 0}, "on_each_pair's_order": {"agree": 1, "disagree": 0}}, "HSE06-D3(BJ) against r²SCAN+rVV10": {"on_each_member's_sign": {"agree": 2, "disagree": 0}, "on_each_pair's_order": {"agree": 1, "disagree": 0}, "mean_difference": 0.055, "mean_absolute_difference_as_percent_of_the_mean_size": 2.4, "mean_absolute_difference_in_changes_between_members_as_percent_of_their_mean_size": 2.6}, "rev-vdW-DF2 against r²SCAN+rVV10": {"on_each_member's_sign": {"agree": 2, "disagree": 0}, "on_each_pair's_order": {"agree": 1, "disagree": 0}, "mean_difference": -0.065, "mean_absolute_difference_as_percent_of_the_mean_size": 2.9, "mean_absolute_difference_in_changes_between_members_as_percent_of_their_mean_size": 7.9}, "ωB97M-V against r²SCAN+rVV10": {"on_each_member's_sign": {"agree": 2, "disagree": 0}, "on_each_pair's_order": {"agree": 1, "disagree": 0}, "mean_difference": 0.21, "mean_absolute_difference_as_percent_of_the_mean_size": 9.2, "mean_absolute_difference_in_changes_between_members_as_percent_of_their_mean_size": 0.0}, "RPBE against r²SCAN+rVV10": {"on_each_member's_sign": {"agree": 2, "disagree": 0}, "on_each_pair's_order": {"agree": 1, "disagree": 0}, "mean_difference": -0.06, "mean_absolute_difference_as_percent_of_the_mean_size": 2.6, "mean_absolute_difference_in_changes_between_members_as_percent_of_their_mean_size": 5.3}}}, {"quantity": "the reaction energy, in eV", "methods_and_checks": ["Plane-wave PAW DFT on slabs in the DFT code, with no zero-point terms. A learned potential proposed the structures, r²SCAN+rVV10 converged them, and any other method is a single point on those. This sort of step missed our check against measurements. Against 6 measured barriers to the desorption of H₂ from Si, Ge and diamond, and of HCl and HBr from Ge, with zero-point terms added and the lowest of our mechanisms for each, r²SCAN+rVV10 was off by 0.33 eV on average (15% of their mean size), and too high in 4. On the same structures the error was 0.34 eV (15%) in HSE06-D3(BJ), 0.43 eV (19%) in rev-vdW-DF2, 0.49 eV (21%) in RPBE. Of 8 differences over 0.3 eV between those cases, r²SCAN+rVV10 had the right sign in 8, and was off by 0.63 eV (39%) on average. Most of the references rest on desorption peaks with an assumed prefactor, and are uncertain by about 15%. The largest misses, on diamond, are each for one mechanism. RPBE has no dispersion term, so can put a state that dispersion binds, as it does a large adsorbed molecule, far too high. The methods' agreement is therefore also counted without it."], "members": [{"member": "(10-10)", "r²SCAN+rVV10": 1.94, "HSE06-D3(BJ)": 2.02, "rev-vdW-DF2": 1.75, "RPBE": 1.57, "ωB97M-V": 2.03}, {"member": "(11-20)", "r²SCAN+rVV10": 1.23, "HSE06-D3(BJ)": 1.29, "rev-vdW-DF2": 1.07, "RPBE": 0.87, "ωB97M-V": 1.29}], "agreement": {"margin": 0.03, "all methods but RPBE": {"on_each_member's_sign": {"agree": 2, "disagree": 0}, "on_each_pair's_order": {"agree": 1, "disagree": 0}}, "all methods": {"on_each_member's_sign": {"agree": 2, "disagree": 0}, "on_each_pair's_order": {"agree": 1, "disagree": 0}}, "HSE06-D3(BJ) against r²SCAN+rVV10": {"on_each_member's_sign": {"agree": 2, "disagree": 0}, "on_each_pair's_order": {"agree": 1, "disagree": 0}, "mean_difference": 0.07, "mean_absolute_difference_as_percent_of_the_mean_size": 4.4, "mean_absolute_difference_in_changes_between_members_as_percent_of_their_mean_size": 2.8}, "rev-vdW-DF2 against r²SCAN+rVV10": {"on_each_member's_sign": {"agree": 2, "disagree": 0}, "on_each_pair's_order": {"agree": 1, "disagree": 0}, "mean_difference": -0.175, "mean_absolute_difference_as_percent_of_the_mean_size": 11.0, "mean_absolute_difference_in_changes_between_members_as_percent_of_their_mean_size": 4.2}, "ωB97M-V against r²SCAN+rVV10": {"on_each_member's_sign": {"agree": 2, "disagree": 0}, "on_each_pair's_order": {"agree": 1, "disagree": 0}, "mean_difference": 0.075, "mean_absolute_difference_as_percent_of_the_mean_size": 4.7, "mean_absolute_difference_in_changes_between_members_as_percent_of_their_mean_size": 4.2}, "RPBE against r²SCAN+rVV10": {"on_each_member's_sign": {"agree": 2, "disagree": 0}, "on_each_pair's_order": {"agree": 1, "disagree": 0}, "mean_difference": -0.365, "mean_absolute_difference_as_percent_of_the_mean_size": 23.0, "mean_absolute_difference_in_changes_between_members_as_percent_of_their_mean_size": 1.4}}}]}